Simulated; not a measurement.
{"series": "Ions by the loss of Me from ZrCp₃₋ₙMeₙ, in the gas", "what_changes": "the number of Cp ligands that Me replaces, n", "about": "These values are gathered from the members' own records, and the series may have further members that aren't given here. A pair of members is compared in the methods that have both. The methods disagree on it if two put it in opposite orders, each by more than any stated margin, and it's otherwise too close to tell if one is within that margin. Signs are counted likewise. A percentage is null where the mean size is within the margin. Agreement between methods doesn't show that they're right.", "quantities": [{"quantity": "the threshold at 0 K of dissociative attachment, with the electron on what is lost, in eV", "methods_and_checks": ["A threshold is the least energy that an electron has to bring for the parts at rest, with no barrier or resonance calculated, and a negative one means that the step gives out energy. Single points in PySCF, in a triple-zeta basis with diffuse functions (quadruple zeta for CCSD(T)), on ωB97X-D3(BJ) structures, with a shared spin–orbit shift and, unless the value is vertical, zero-point energy. A member may never have been made. Each ion has the lowest form that any start reached. Other isomers weren't searched for, and may lie lower. Thresholds of attachment aren't checked against measurements."], "members": [{"member": "e⁻ + ZrCp2Me → ZrCp2 + CH3⁻", "ωB97M-V": 2.9, "PBE0-D3(BJ)": 2.86, "r²SCAN-D4": 2.81, "B2GP-PLYP-D3(BJ)": 2.98}, {"member": "e⁻ + ZrCpMe2 → ZrCpMe + CH3⁻", "ωB97M-V": 3.0, "PBE0-D3(BJ)": 2.97, "r²SCAN-D4": 2.9, "B2GP-PLYP-D3(BJ)": 3.01, "CCSD(T)": 2.93}, {"member": "e⁻ + ZrMe3 → ZrMe2 + CH3⁻", "note": "The singlet of ZrMe2 lies too close to its triplet to be sure of its spin.", "ωB97M-V": 3.17, "PBE0-D3(BJ)": 3.17, "r²SCAN-D4": 3.11, "B2GP-PLYP-D3(BJ)": 3.21, "CCSD(T)": 3.17}], "agreement": {"margin": 0.05, "all methods": {"on_each_member's_sign": {"agree": 3, "disagree": 0}, "on_each_pair's_order": {"agree": 2, "disagree": 0, "too_close_to_tell": 1}}, "PBE0-D3(BJ) against ωB97M-V": {"on_each_member's_sign": {"agree": 3, "disagree": 0}, "on_each_pair's_order": {"agree": 3, "disagree": 0}, "mean_difference": -0.0233, "mean_absolute_difference_as_percent_of_the_mean_size": 0.8, "mean_absolute_difference_in_changes_between_members_as_percent_of_their_mean_size": 14.8}, "r²SCAN-D4 against ωB97M-V": {"on_each_member's_sign": {"agree": 3, "disagree": 0}, "on_each_pair's_order": {"agree": 3, "disagree": 0}, "mean_difference": -0.0833, "mean_absolute_difference_as_percent_of_the_mean_size": 2.8, "mean_absolute_difference_in_changes_between_members_as_percent_of_their_mean_size": 14.8}, "B2GP-PLYP-D3(BJ) against ωB97M-V": {"on_each_member's_sign": {"agree": 3, "disagree": 0}, "on_each_pair's_order": {"agree": 2, "disagree": 0, "too_close_to_tell": 1}, "mean_difference": 0.0433, "mean_absolute_difference_as_percent_of_the_mean_size": 1.4, "mean_absolute_difference_in_changes_between_members_as_percent_of_their_mean_size": 25.9}, "CCSD(T) against ωB97M-V": {"on_each_member's_sign": {"agree": 2, "disagree": 0}, "on_each_pair's_order": {"agree": 1, "disagree": 0}, "mean_difference": -0.035, "mean_absolute_difference_as_percent_of_the_mean_size": 1.1, "mean_absolute_difference_in_changes_between_members_as_percent_of_their_mean_size": 41.2}}}, {"quantity": "the threshold at 0 K of dissociative ionisation, in eV", "methods_and_checks": ["A threshold is the least energy that an electron has to bring for the parts at rest, with no barrier or resonance calculated, and a negative one means that the step gives out energy. Single points in PySCF, in a triple-zeta basis with diffuse functions (quadruple zeta for CCSD(T)), on ωB97X-D3(BJ) structures, with a shared spin–orbit shift and, unless the value is vertical, zero-point energy. A member may never have been made. Each ion has the lowest form that any start reached. Other isomers weren't searched for, and may lie lower. The check that follows covers only the members that are marked as within it. On 16 measured thresholds of dissociative ionisation (of halomethanes, three hydrides and three carbonyls), ωB97M-V is off by a mean of 0.25 eV (2.1%), which passes the limit of 3% that was set beforehand, as do its trends."], "members": [{"member": "e⁻ + ZrCp2Me → ZrCp2⁺ + CH3 + 2 e⁻", "ωB97M-V": 8.16, "PBE0-D3(BJ)": 8.03, "r²SCAN-D4": 8.0, "B2GP-PLYP-D3(BJ)": 8.12}, {"member": "e⁻ + ZrCpMe2 → ZrCpMe⁺ + CH3 + 2 e⁻", "ωB97M-V": 8.77, "PBE0-D3(BJ)": 8.63, "r²SCAN-D4": 8.54, "B2GP-PLYP-D3(BJ)": 8.72, "CCSD(T)": 8.81}, {"member": "e⁻ + ZrMe3 → ZrMe2⁺ + CH3 + 2 e⁻", "ωB97M-V": 9.34, "PBE0-D3(BJ)": 9.29, "r²SCAN-D4": 9.2, "B2GP-PLYP-D3(BJ)": 9.28, "CCSD(T)": 9.39}], "agreement": {"margin": 0.05, "all methods": {"on_each_member's_sign": {"agree": 3, "disagree": 0}, "on_each_pair's_order": {"agree": 3, "disagree": 0}}, "PBE0-D3(BJ) against ωB97M-V": {"on_each_member's_sign": {"agree": 3, "disagree": 0}, "on_each_pair's_order": {"agree": 3, "disagree": 0}, "mean_difference": -0.107, "mean_absolute_difference_as_percent_of_the_mean_size": 1.2, "mean_absolute_difference_in_changes_between_members_as_percent_of_their_mean_size": 7.6}, "r²SCAN-D4 against ωB97M-V": {"on_each_member's_sign": {"agree": 3, "disagree": 0}, "on_each_pair's_order": {"agree": 3, "disagree": 0}, "mean_difference": -0.177, "mean_absolute_difference_as_percent_of_the_mean_size": 2.0, "mean_absolute_difference_in_changes_between_members_as_percent_of_their_mean_size": 7.6}, "B2GP-PLYP-D3(BJ) against ωB97M-V": {"on_each_member's_sign": {"agree": 3, "disagree": 0}, "on_each_pair's_order": {"agree": 3, "disagree": 0}, "mean_difference": -0.05, "mean_absolute_difference_as_percent_of_the_mean_size": 0.6, "mean_absolute_difference_in_changes_between_members_as_percent_of_their_mean_size": 1.7}, "CCSD(T) against ωB97M-V": {"on_each_member's_sign": {"agree": 2, "disagree": 0}, "on_each_pair's_order": {"agree": 1, "disagree": 0}, "mean_difference": 0.045, "mean_absolute_difference_as_percent_of_the_mean_size": 0.5, "mean_absolute_difference_in_changes_between_members_as_percent_of_their_mean_size": 1.8}}}, {"quantity": "the threshold at 0 K of dissociative attachment, with the electron on what remains, in eV", "methods_and_checks": ["A threshold is the least energy that an electron has to bring for the parts at rest, with no barrier or resonance calculated, and a negative one means that the step gives out energy. Single points in PySCF, in a triple-zeta basis with diffuse functions (quadruple zeta for CCSD(T)), on ωB97X-D3(BJ) structures, with a shared spin–orbit shift and, unless the value is vertical, zero-point energy. A member may never have been made. Each ion has the lowest form that any start reached. Other isomers weren't searched for, and may lie lower. Thresholds of attachment aren't checked against measurements."], "members": [{"member": "e⁻ + ZrCp2Me → ZrCp2⁻ + CH3", "ωB97M-V": 2.69, "PBE0-D3(BJ)": 2.35, "r²SCAN-D4": 2.16, "B2GP-PLYP-D3(BJ)": 2.56}, {"member": "e⁻ + ZrCpMe2 → ZrCpMe⁻ + CH3", "note": "The methods disagree on the spin of ZrCpMe⁻: the doublet is lower in ωB97M-V, by up to 0.14 eV. The relaxed ZrCpMe⁻ is taken as the quartet in every method.", "ωB97M-V": 2.68, "PBE0-D3(BJ)": 2.35, "r²SCAN-D4": 2.18, "B2GP-PLYP-D3(BJ)": 2.56, "CCSD(T)": 2.48}, {"member": "e⁻ + ZrMe3 → ZrMe2⁻ + CH3", "note": "In the reference determinant of B2GP-PLYP-D3(BJ), ZrMe2⁻ is a mixture of spins (⟨S²⟩ is 1.11, against 0.75 for a pure doublet), which makes B2GP-PLYP-D3(BJ) less sure.", "ωB97M-V": 2.5, "PBE0-D3(BJ)": 2.53, "r²SCAN-D4": 2.42, "B2GP-PLYP-D3(BJ)": 2.54, "CCSD(T)": 2.33}], "agreement": {"margin": 0.05, "all methods": {"on_each_member's_sign": {"agree": 3, "disagree": 0}, "on_each_pair's_order": {"agree": 0, "disagree": 2, "too_close_to_tell": 1}}, "PBE0-D3(BJ) against ωB97M-V": {"on_each_member's_sign": {"agree": 3, "disagree": 0}, "on_each_pair's_order": {"agree": 0, "disagree": 2, "too_close_to_tell": 1}, "mean_difference": -0.213, "mean_absolute_difference_as_percent_of_the_mean_size": 8.9, "mean_absolute_difference_in_changes_between_members_as_percent_of_their_mean_size": 194.7}, "r²SCAN-D4 against ωB97M-V": {"on_each_member's_sign": {"agree": 3, "disagree": 0}, "on_each_pair's_order": {"agree": 0, "disagree": 2, "too_close_to_tell": 1}, "mean_difference": -0.37, "mean_absolute_difference_as_percent_of_the_mean_size": 14.1, "mean_absolute_difference_in_changes_between_members_as_percent_of_their_mean_size": 236.8}, "B2GP-PLYP-D3(BJ) against ωB97M-V": {"on_each_member's_sign": {"agree": 3, "disagree": 0}, "on_each_pair's_order": {"agree": 0, "disagree": 0, "too_close_to_tell": 3}, "mean_difference": -0.07, "mean_absolute_difference_as_percent_of_the_mean_size": 3.7, "mean_absolute_difference_in_changes_between_members_as_percent_of_their_mean_size": 89.5}, "CCSD(T) against ωB97M-V": {"on_each_member's_sign": {"agree": 2, "disagree": 0}, "on_each_pair's_order": {"agree": 1, "disagree": 0}, "mean_difference": -0.185, "mean_absolute_difference_as_percent_of_the_mean_size": 7.1, "mean_absolute_difference_in_changes_between_members_as_percent_of_their_mean_size": 16.7}}}]}